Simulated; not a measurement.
{"formula": "WMoTeSeS2", "space_group": "P3m1", "property": "relaxed structure and formation energy", "method": {"name": "r²SCAN+rVV10", "program": "our DFT code", "known_error": "On layered crystals in our tests, it missed measured formation enthalpies by 0.08 eV per atom and volumes by 1.9% on average. Its competing phases and elements may have used one too. Put on one zero, their energies agreed within 0.13 meV per atom in nine of ten, but about one magnetic run in fifty ended in another state."}, "notes": ["The values with spin–orbit coupling rest on a further run, with no atom moved. All the others leave it out. In our tests on six compounds, our DFT code and VASP differed by 0.01 eV per atom on average in the coupling's effect on the formation energy.", "The hull is built from a list of measured and predicted phases of these elements, in the same method. Most of those were relaxed by a learned potential and then loosely by DFT, which in a few left the potential's cell as it was.", "In our tests the cohesive energies of 22 transition metals missed by 0.4 eV per atom on average, and a compound carries its elements' errors in proportion.", "A label such as W1 counts that element's sites, in the structure's order."], "caution": "Some of these results are doubtful; see the notes after them.", "structure": {"cell": {"a": 3.285, "c": 26.227}, "sites": [["W", "1a", 0, 0, 0], ["W", "1a", 0, 0, 0.4762], ["Mo", "1b", "1/3", "2/3", 0.2342], ["Mo", "1b", "1/3", "2/3", 0.7424], ["Te", "1a", 0, 0, 0.67], ["Te", "1a", 0, 0, 0.8149], ["Se", "1b", "1/3", "2/3", 0.4125], ["Se", "1b", "1/3", "2/3", 0.54], ["S", "1a", 0, 0, 0.1762], ["S", "1a", 0, 0, 0.2922], ["S", "1b", "1/3", "2/3", 0.0582], ["S", "1b", "1/3", "2/3", 0.9418]], "relaxed_in": "r²SCAN+rVV10", "before_relaxation": {"source": "a calculated one from the Alexandria database", "space_group": "P3m1", "cell": {"a": 3.306, "c": 29.939}, "sites": [["W", "1a", 0, 0, 0], ["W", "1a", 0, 0, 0.4808], ["Mo", "1b", "1/3", "2/3", 0.2305], ["Mo", "1b", "1/3", "2/3", 0.7364], ["Te", "1a", 0, 0, 0.6725], ["Te", "1a", 0, 0, 0.8004], ["Se", "1b", "1/3", "2/3", 0.4244], ["Se", "1b", "1/3", "2/3", 0.5372], ["S", "1a", 0, 0, 0.1795], ["S", "1a", 0, 0, 0.2815], ["S", "1b", "1/3", "2/3", 0.0512], ["S", "1b", "1/3", "2/3", 0.9488]]}}, "values": {"formation_energy_eV_per_atom": -0.649, "energy_above_hull_meV_per_atom": 74, "cohesive_energy_eV_per_atom": 4.94, "band_gap_eV": 0.0, "states_at_fermi_level_per_eV_per_atom": 0.05, "unenhanced_sommerfeld_coefficient_mJ_per_K2_per_mol_of_atoms": 0.12, "density_g_per_cm3": 7.46, "volume_Å3_per_atom": 20.43, "magnetic_order": "none", "formation_energy_with_spin_orbit_eV_per_atom": -0.634, "band_gap_with_spin_orbit_eV": 0.0, "states_at_fermi_level_with_spin_orbit_per_eV_per_atom": 0.06, "dimensions_of_bonding": 2, "is_polar": true, "nearest_neighbours_Å": {"Mo–S": 2.43, "W–S": 2.43, "W–Se": 2.53, "Mo–Te": 2.68}, "neighbours": {"W1": "6 S at 2.43 Å and 6 W at 3.29 Å [WS₆ trigonal prism]", "W2": "6 Se at 2.53 Å and 6 W at 3.29 Å [WSe₆ trigonal prism]", "Mo1": "6 S at 2.43 Å and 6 Mo at 3.29 Å [MoS₆ trigonal prism]", "Mo2": "6 Te at 2.68 Å and 6 Mo at 3.29 Å [MoTe₆ trigonal prism]", "Te1 and Te2": "3 Mo at 2.68 Å", "Se1 and Se2": "3 W at 2.53 Å", "S1 and S2": "3 Mo at 2.43 Å", "S3 and S4": "3 W at 2.43 Å"}, "lowest_mixture_of_other_formulas": [{"formula": "WS2", "space_group": "P6_3/mmc", "share_of_atoms": 0.5, "formation_energy_eV_per_atom": -0.916, "structure_is_from": "the Materials Project"}, {"formula": "MoTe2", "space_group": "P6_3/mmc", "share_of_atoms": 0.25, "formation_energy_eV_per_atom": -0.306, "structure_is_from": "the Materials Project"}, {"formula": "MoSe2", "space_group": "R3m", "share_of_atoms": 0.25, "formation_energy_eV_per_atom": -0.754, "structure_is_from": "the Materials Project"}], "energy_above_that_mixture_meV_per_atom": 74}, "notes_on_the_results": {"notes": ["DFT reaches this structure both by itself and after a learned potential has taken the relaxation's first steps. No distortion of lower symmetry was looked for, except any that an order of spins or orbitals brings, so the crystal may be unstable against one.", "The states at the Fermi level are averaged over about 0.1 eV. Its bands overlap so little that this average may be what gives it most of them, so they and the Sommerfeld coefficient are only rough.", "Through its 6 S, W1 shares edges with 6 W. Through its 6 Se, W2 shares edges with 6 W. Through its 6 S, Mo1 shares edges with 6 Mo. Through its 6 Te, Mo2 shares edges with 6 Mo.", "The strongest bonds, judged by their lengths, form layers, and the shortest contact between those is S–S at 3.63 Å.", "The formation energy is relative to bcc W, bcc Mo, trigonal Te, trigonal Se and orthorhombic S₈.", "Another structure of this formula, one from the Materials Project in space group P3m1 too but with its atoms arranged differently, lies 15 meV per atom below the crystal. That structure has a formation energy of −0.664 eV per atom and 20.4 Å³ per atom, and is listed with 12 atoms in its primitive cell. On its own mesh of k-points, that structure's gap is 0.1 eV in r²SCAN+rVV10 (a full calculation, which looks between those k-points, may find it up to 1 eV narrower, or closed).", "No lower state came from starting with parallel spins.", "It has no gap, as the valence and conduction bands overlap, by at least 0.03 eV.", "With spin–orbit coupling it has no gap, as the valence and conduction bands touch. Without it there is none, as they overlap by at least 0.03 eV.", "Its bands, in r²SCAN+rVV10, touch or overlap only slightly, and that functional can close a real gap."]}, "run_times": {"relaxation_and_ground_state": ["The learned potential PET-MAD, first guess at the structure, which DFT may not use (12 atoms): 19 s on 4 vCPUs (AMD EPYC).", "Our DFT code, r²SCAN+rVV10 single point, 4 runs (12 atoms): from 22 s (49 k-points, spin-polarised) to 29 s (144 k-points, light settings) on 4 vCPUs (AMD EPYC), summing to 1.8 min.", "Our DFT code, r²SCAN+rVV10 single point, 2 runs (12 atoms, 144 k-points, spin-polarised, light settings): 9 s each on 16 vCPUs (AMD EPYC).", "Our DFT code, r²SCAN+rVV10 relaxation, 3 runs (12 atoms): from 15 s (450 k-points, 2 steps) to 18 s (225 k-points, 4 steps) on 16 vCPUs (AMD EPYC), summing to 49 s.", "Our DFT code, r²SCAN+rVV10 relaxation, 2 runs (12 atoms, 49 k-points): 17 s (4 steps) and 30 s (6 steps) on 4 vCPUs (AMD EPYC).", "Our DFT code, r²SCAN+rVV10 single point with band energies, 3 runs (12 atoms, 225 k-points): from 15 s (bands at 60 k-points) to 42 s (bands at 388 k-points) on 16 vCPUs (AMD EPYC), summing to 76 s.", "Our DFT code, r²SCAN+rVV10 single point with band energies (12 atoms, 225 k-points, bands at 11 k-points): 30 s on 4 vCPUs (AMD EPYC).", "Our DFT code, r²SCAN+rVV10 single point with density of states (12 atoms, 144 k-points, 1,152-point k-mesh for the density of states): 29 s on 16 vCPUs (AMD EPYC).", "Our DFT code, r²SCAN+rVV10+SOC single point with density of states (12 atoms, 144 k-points, 1,152-point k-mesh for the density of states): 4.3 min on 16 vCPUs (Intel Xeon).", "Our DFT code, r²SCAN+rVV10+SOC single point with band energies (12 atoms, 144 k-points, bands at 12 k-points): 30 s on 16 vCPUs (AMD EPYC).", "Together these used 2.3 vCPU-hours."]}}